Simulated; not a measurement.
{"formula": "Pr2Zn6Ge3", "space_group": "P-62m", "property": "surface energy and work function", "of": {"face": "(0 0 0 1)", "terminations": ["Zn3Ge3, with Pr2Zn3 at 2.05 Å beneath it as cut", "Pr2Zn3, with Zn3Ge3 at 2.05 Å beneath it as cut"]}, "method": {"name": "r²SCAN on a slab", "program": "our DFT code", "known_error": "In our r²SCAN tests, work functions were 0.2 eV too low on average and up to 0.7 (37 faces of 16 crystals), and five elements' mean surface energies within 21% of measurement; compounds' are untested."}, "notes": ["The surface stress is rough: in our test on one face of a metal, it went from 0.8 to 1.9 N/m with the mesh and the thickness.", "The cut breaks 11.9 Pr–Ge (3.15 Å), 11.9 Pr–Zn (3.41 Å), 11.9 Zn–Zn (2.82 Å) and 6.0 Zn–Ge (2.51 Å) bonds per nm², for the two new faces together.", "The slab's two sides differ, so its energy and stress are their means, and any pair of numbers is in the order of the terminations.", "The slab is bare and stoichiometric. A learned potential (PET-OMat) chose its cut and starting positions, from which r²SCAN relaxed it, with its middle held. A reconstruction may have been missed, and no other thickness was tried.", "The remaining notes are on the crystal's structure and ground state.", "Pr is calculated as trivalent, with its 4f electrons held in the core, so their moment and levels are left out. Its PAW file is pslibrary's, regenerated with an added f projector that was set by agreement with VASP."], "structure": {"cell": {"a": 7.621, "c": 4.105}, "sites": [["Pr", "2c", "1/3", "2/3", 0], ["Zn", "3f", 0.1878, 0, 0], ["Zn", "3g", 0.7102, 0, 0.5], ["Ge", "3g", 0.3784, 0, 0.5]], "relaxed_in": "r²SCAN", "starting_structure": "a measured one from the Crystallography Open Database", "slab": {"atoms": 33, "thickness_A": 12.3, "surface_cell": {"a": 7.62, "b": 7.62, "gamma": 120.0}}}, "values": {"mean_surface_energy_J_per_m2": 1.27, "work_function_eV": [4.93, 3.51], "mean_tensile_surface_stress_averaged_over_directions_N_per_m": 1.6, "outer_atoms_move_out_from_slab_middle_A": [{"Zn": 0.07, "Ge": 0.12}, {"Pr": -0.05, "Zn": 0.03}]}, "ground_state": {"method": "r²SCAN", "program": "our DFT code", "energy_above_hull_meV_per_atom": 0, "magnetic_order_without_4f_moments": "none"}, "run_times": {"this_property": ["The learned potential PET-OMat, first guess at the structure, which DFT may not use (11 atoms): 10 s on 4 vCPUs (AMD EPYC).", "The learned potential PET-OMat, screening and relaxations of candidate slabs, 3 runs (at most 112 atoms): from 33 s (1 face) to 4.7 min (11 faces) on 16 vCPUs (AMD EPYC), summing to 6.3 min.", "Our DFT code, r²SCAN relaxation in a fixed cell, 4 runs (cell with vacuum): from 43 s (33 atoms, 25 k-points, 5 steps) to 6.2 min (88 atoms, 15 k-points, 8 steps) on 16 vCPUs, summing to 9.7 min.", "Our DFT code, r²SCAN single point, 7 runs: from 42 s (33 atoms, 64 k-points, cell with vacuum) to 15 min (88 atoms, 28 k-points, cell with vacuum) on 16 vCPUs (Intel Xeon), summing to 24 min.", "Our DFT code, r²SCAN single point (11 atoms, 1,024 k-points): 59 s on 4 vCPUs (Intel Xeon).", "Together these used 11 vCPU-hours.", "These runs were for 4 cuts of its faces together."]}}